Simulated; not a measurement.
{"formula": "Na2CaOsO6", "space_group": "P2_1/c", "property": "refractive index and optical absorption", "method": {"name": "r²SCAN by independent particles, moved to HSE06's gap, without excitons, local fields, phonons or spin–orbit coupling", "program": "dft", "known_error": "In our tests on 54 crystals with direct gaps over 1.2 eV, it missed the refractive index measured below the gap by 3% on average, while Abbe numbers were about a quarter too high, and absorption near the edge was often only half the measured."}, "notes": ["If p, d or f levels of Os form a band edge, spin–orbit coupling mixes them, which can brighten a weak or forbidden transition, though not one that parity forbids.", "The onsets share the error of HSE06's gap. In our tests on 13 compounds of Ru, Rh or Os without moments, to which it gave under 2.3 eV, HSE06's gap was always wider than the measured one, by 0.35 eV on average.", "The remaining notes are on the crystal's structure and ground state.", "The gap in r²SCAN is typically 20 to 30% too narrow, by our tests."], "caution": "Some of these results are doubtful; see the notes after them.", "values": {"refractive_index_at_long_wavelengths": 2.45, "electronic_permittivity": 5.99, "refractive_index_at_589_nm": 2.83, "refractive_index_at_589_nm_by_polarisation": {"perpendicular to the bc plane": 2.78, "along b": 2.85, "along c": 2.88}, "birefringence_at_long_wavelengths": 0.05, "birefringence_at_589_nm": 0.103, "abbe_number": null, "onset_of_direct_absorption_at_1_per_μm_eV": 2.48, "onset_above_band_gap_eV": 0.26, "onset_of_direct_absorption_at_10_per_μm_eV": 2.81, "direct_absorption_at_589_nm_per_μm": 0, "efficiency_of_an_ideal_solar_cell_0.5_μm_thick_by_direct_absorption_percent": 11.6}, "structure": {"cell": {"a": 5.529, "b": 5.732, "c": 9.661, "beta": 124.62}, "sites": [["Na", "4e", 0.2608, 0.0509, 0.7473], ["Ca", "2a", 0, 0, 0], ["Os", "2d", 0.5, 0, 0.5], ["O", "4e", 0.1801, 0.0388, 0.2804], ["O", "4e", 0.2744, 0.6746, 0.0463], ["O", "4e", 0.3945, 0.2322, 0.0603]], "relaxed_in": "r²SCAN", "starting_structure": "a calculated one from the Alexandria database"}, "ground_state": {"method": "r²SCAN", "program": "dft", "energy_above_hull_meV_per_atom": 0, "magnetic_order": "none"}, "notes_on_the_results": {"notes": ["Every transition is moved up by 0.87 eV, which makes the least direct gap 2.32 eV, as in HSE06. The band gap in HSE06 is 2.22 eV, and without phonons nothing is absorbed between the two.", "The transition across r²SCAN's least direct gap, at Γ, is forbidden or nearly so: its Kane energy 2|p|²/m is under 0.01 eV. The first transition at that point whose mean Kane energy is 1 eV or more lies 0.50 eV higher.", "The polarisations' onsets lie close together: their spread, from where one reaches 1 per μm to where all do, is 0.05 eV.", "Up to 9 eV, the mean ε₂, smoothed by 0.1 eV, has peaks of 14 at 3.5 eV and 2.9 at 5.4 eV.", "The mean index rises by 0.5891 from 656 to 486 nm, for an Abbe number of 3.1, which doesn't count, since the crystal absorbs at or near those wavelengths.", "Sunlight (AM1.5G) offers 10.2 mA/cm² above the band gap of 2.22 eV, of which a film 500 nm thick on a mirror, with no reflection at its front, absorbs 6.6 by direct transitions. With only the radiative loss of a perfect absorber with that gap, a film's efficiency would be 11.6%.", "Spin–orbit coupling, which is left out, narrows the least direct gap by 0.08 eV, and may move the onsets by as much."]}, "run_times": {"this_property": ["HSE06 single point with band energies (20 atoms, 75 k-points, bands at 8 k-points): 42 s on 16 vCPUs (Intel Xeon).", "r²SCAN single point with independent-particle optics (20 atoms, 72 k-points, 36-point k-mesh for the optics, 157 bands, k·p interpolation between the k-points): 89 s on 4 vCPUs (Intel Xeon).", "r²SCAN single point with independent-particle optics (20 atoms, 72 k-points, 1 k-point for the optics, 46 empty bands): 31 s on 4 vCPUs (Intel Xeon).", "Together these used 19 vCPU-minutes."]}}